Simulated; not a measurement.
{"formula": "MnRhTiTe4", "space_group": "P1", "property": "plasma frequency and Fermi velocity", "method": {"name": "r²SCAN", "program": "The DFT code and BoltzTraP2 26.3.1", "known_error": "In our tests on 28 metals, its plasma frequencies missed the measured ones by 13% in the median and were mostly too high, most of all in the magnets Fe and FeSn, at 1.7 and 2.6 times the measured."}, "notes": ["BoltzTraP2 interpolated the bands from 842 irreducible k-points. The sums over the Fermi surface are at 300 K, without spin–orbit coupling. The plasma frequency is Drude's, unscreened. All electrons are taken to have one mean free path λ, which isn't calculated. Correlations that make electrons heavier are left out.", "These are the figures of the magnetic order that is given, and can change much with that order.", "The remaining notes are on the crystal's structure and ground state.", "r²SCAN can give a metal moments that are too large, or that the real one lacks, and can choose the wrong order."], "caution": "The crystal's structure or ground state is in some doubt; see the notes after the results.", "structure": {"cell": {"a": 6.717, "b": 7.525, "c": 7.854, "alpha": 74.72, "beta": 89.91, "gamma": 64.64}, "sites": [["Mn", "1a", 0, 0, 0], ["Mn", "1a", 0.0171, 0.9841, 0.5147], ["Rh", "1a", 0.7116, 0.5052, 0.3778], ["Rh", "1a", 0.7239, 0.5083, 0.8788], ["Ti", "1a", 0.3153, 0.4912, 0.15], ["Ti", "1a", 0.3147, 0.4931, 0.6123], ["Te", "1a", 0.0163, 0.2817, 0.1874], ["Te", "1a", 0.016, 0.2872, 0.6798], ["Te", "1a", 0.4749, 0.7666, 0.0625], ["Te", "1a", 0.48, 0.7642, 0.5645], ["Te", "1a", 0.5453, 0.24, 0.9443], ["Te", "1a", 0.5647, 0.2137, 0.4516], ["Te", "1a", 0.9735, 0.7163, 0.3236], ["Te", "1a", 0.9935, 0.7039, 0.8306]], "relaxed_in": "r²SCAN", "starting_structure": "a calculated one from the Open Quantum Materials Database"}, "values": {"plasma_frequency_eV": 1.59, "rms_fermi_velocity_1e5_m_per_s": 2.59, "resistivity_times_mean_free_path_1e-16_ohm_m2": 53.5, "lowest_plasma_frequency_eV": 1.17, "highest_plasma_frequency_eV": 1.86, "resistivity_times_mean_free_path_along_best_axis_1e-16_ohm_m2": 41.5, "resistivity_times_mean_free_path_along_worst_axis_1e-16_ohm_m2": 88.5, "spin_polarisation_of_current_percent": 10}, "ground_state": {"method": "r²SCAN", "program": "dft", "energy_above_hull_meV_per_atom": 79, "magnetic_order": "ferrimagnetic", "kind_of_order_is_decided_in_this_method": false}, "notes_on_the_results": {"notes": ["The plasma frequency is 1.86 eV at 7° from [1−11], 1.67 at 9° from [1−1−1] and 1.17 at 9° from [110], with a root mean square of 1.59.", "The resistivity times λ is 41.5 × 10⁻¹⁶ Ω m² at 6° from [1−11], 48.4 at 6° from [1−1−1] and 88.5 at 7° from [110], with a harmonic mean of 53.5.", "The mean plasma frequency is 1.18 eV for the majority spin and 1.07 eV for the minority spin, which add in squares. In these sums the two spins have 0.22 and 0.14 states per eV and atom, with root-mean-square velocities of 2.46 and 2.78 × 10⁵ m/s. With one relaxation time, the current's spin polarisation is 10%, in favour of the majority spin.", "The remaining notes are on the crystal's structure and ground state.", "The crystal's relaxation began in space group Cm with 7 atoms in the primitive cell, and didn't keep that symmetry.", "The magnetic order is undecided, since the lowest states are too close to rank with confidence."]}, "run_times": {"this_property": ["r²SCAN single point with band energies, 6 runs (14 atoms, 320 k-points, spin-polarised): from 1.9 min (bands at 110 k-points) to 4.9 min (bands at 320 k-points) on 16 vCPUs (AMD EPYC), summing to 19 min.", "BoltzTraP2, band interpolation and Boltzmann transport, 3 runs (14 atoms): from 4 s (11 bands, 110 irreducible k-points) to 6 s (12 bands, 842 irreducible k-points) on 4 vCPUs (AMD EPYC), summing to 14 s.", "Together these used 5.2 vCPU-hours."]}}